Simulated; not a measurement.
{"step": "CH2NH2* → CH2* + NH2*", "face": "NiAl(110)", "about": "Part of a network of reactions for the thermal atomic layer deposition of NiAl on itself. The slab was cut from the crystal at rev-vdW-DF2's lattice (a = 2.881 Å), and is 6.2 Å thick, with its lowest 50% of atoms held and Al and Ni outermost. In rev-vdW-DF2 it had the lowest surface energy of 8 endings of 5 low-index faces that aren't polar, each in its smallest cell, at chemical potentials midway between those of the film's equilibria with its two neighbouring solids. In rev-vdW-DF2's tests of this slab with Cl, CO and an adatom, a finer k-mesh than the energies' moved an energy of adsorption by up to 0.02 eV (1.2%), a wider cell (where the site was the same) by 0.01 eV (1.1%), and more held layers by 0.04 eV (2.9%), where the percentages are of those energies' mean size.", "method": "Plane-wave PAW DFT in our DFT code. rev-vdW-DF2 made the structures and vibrations, from starts that learned potentials proposed, and r²SCAN+rVV10, optB88-vdW and RPBE are single points on those structures. optB88-vdW is close kin to rev-vdW-DF2, so their agreement shows little, and RPBE has no dispersion, so it binds large fragments too weakly. A star marks what is adsorbed. Each fragment is alone in its cell on a clean face, where a film that grows is crowded and rough. Energies are electronic, with no zero-point energy unless they say so. The slab is Al32Ni32, with its lowest 32 atoms held, in a cell of 0.94 nm² by 22.5 Å, with a dipole correction. Its k-mesh is 2×2 shifted for structures and 3×3 for energies, which are extrapolated from a Gaussian smearing of 0.2 eV. Each energy had a search for lower electronic states. rev-vdW-DF2's also tested for a magnet, and the other methods have spin only where it found one. Wavenumbers are with the slab held still, so by the reduced mass the stretch of a bond to one of its atoms is too low, by up to about half where that atom is much the lighter. Reactants and products are each at their lowest found, and apart, from runs that aren't among those timed here. Atoms count as bonded within 1.22 times the sum of their covalent radii plus 0.1 Å, and hollows of different stacking aren't told apart.", "search": "The learned potential PET-MAD began 18 scans and 40 guesses with the bonds half made, and refined the lowest, which it also tried at 24 other places. Another learned potential climbed from 32 copies of the lowest tops. DFT tried 3 of the lowest paths, and a lower one may exist. Moves between sites and conformers are taken to be faster than the step. One calculator jumped between all these structures, which is the likely cause of any warning on its trajectory's energy.", "known_errors": ["Against 15 barriers of small molecules on Ru, Rh, Ir and NiAl, derived from measurements (three are those of functionals that match molecular beams, one of them RPBE), the mean absolute error was 0.41 eV (46% of the mean size) in rev-vdW-DF2, 0.50 (55%) in r²SCAN+rVV10, 0.35 (39%) in optB88-vdW and 0.16 (18%) in RPBE. On average rev-vdW-DF2 put the 7 from the gas 0.56 eV (77%) too low, the 5 splittings on the surface 0.29 eV (31%) too low and the 3 recombinations 0.28 eV (22%) too high. In rev-vdW-DF2, 29 differences between them of over 0.2 eV (0.87 on average) were 58% off, and 86% had the right sign. So rev-vdW-DF2 missed our pass mark (0.2 eV and 25%, with differences under 50% off and 85% right in sign). RPBE met it. Trends between faces are barely tested. No measured case had a halogen, a precursor or a large ligand, or was on Mo or a silicide.", "A random 162 steps were searched again on PET-MAD alone, about three times as hard and from another seed. In rev-vdW-DF2 its top was over 0.1 eV lower (about 14% of a typical barrier) in 24, and that much higher in 11. Only 10 of the lower ones were converged saddles that lead to the products, and those were at most 0.5 eV lower.", "As a test of the program alone, VASP made r²SCAN+rVV10 single points on the same structures for 1099 steps of smaller fragments without spin. Its barriers differed from our DFT code's by a mean 0.004 eV (0.6% of their mean size), and by at most 0.03."], "outcome": "The top is a saddle that was converged on DFT's forces, with a negative curvature along its mode. DFT relaxations from its two sides gave the structures before and after it. Those could stop at 0.05 eV/Å, so either may be a shelf and no true minimum.", "top_above_the_reactants_eV": {"rev-vdW-DF2": 1.2, "r²SCAN+rVV10": 1.24, "optB88-vdW": 1.15, "RPBE": 1.22, "range": "0.09 eV, 7% of their mean size (0.09 eV without RPBE)"}, "reaction_energy_eV": {"rev-vdW-DF2": 0.14, "r²SCAN+rVV10": 0.11, "optB88-vdW": 0.09, "RPBE": 0.28, "range": "0.19 eV, 123% of their mean size (0.05 eV without RPBE)", "signs": "agree"}, "rates": {"about": "By transition-state theory, at kT/h over the highest in free energy of the top and the two sides, with no tunnelling, diffusion or count of equivalent paths. Where two fragments meet, a constant is per site, and is to be multiplied by both coverages. The adsorbate's atoms vibrate harmonically on a rigid slab, with imaginary modes and those under 50 cm⁻¹ raised to that, which understates the entropy of what is loosely bound.", "°C": [200, 300, 400], "forward": {"rev-vdW-DF2_zero_point_change_to_the_top_eV": -0.16, "rev-vdW-DF2_prefactor_over_the_top_at_300_°C_per_s": "1.4e+13", "log10_rate_constant_per_s": {"rev-vdW-DF2": [2.0, 4.1, 5.5], "r²SCAN+rVV10": [1.5, 3.7, 5.2], "optB88-vdW": [2.5, 4.4, 5.8], "RPBE": [1.7, 3.8, 5.3], "range": [1.0, 0.7, 0.6], "range_without_RPBE": [1.0, 0.7, 0.6]}}, "backward": {"rev-vdW-DF2_zero_point_change_to_the_top_eV": 0.0, "rev-vdW-DF2_prefactor_over_the_top_at_300_°C_per_s": "1.5e+13", "log10_rate_constant_per_s": {"rev-vdW-DF2": [1.8, 3.9, 5.3], "r²SCAN+rVV10": [1.0, 3.2, 4.7], "optB88-vdW": [1.7, 3.8, 5.2], "RPBE": [3.1, 4.8, 6.1], "range": [2.1, 1.6, 1.4], "range_without_RPBE": [0.8, 0.7, 0.6]}}}, "in_rev-vdW-DF2": {"apart": {"CH2NH2*": "C to 1 Ni; N to 1 Al", "CH2*": "C to 1 Al and 2 Ni", "NH2*": "N to 2 Al"}, "along_the_path": {"before": {"eV_against_the_top_on_the_structures_mesh": -1.19, "parting_C1–N4_Å": 1.51, "bonded": "C to 1 Ni; N to 1 Al"}, "top": {"eV_against_the_top_on_the_structures_mesh": 0.0, "parting_C1–N4_Å": 2.31, "bonded": "C to 1 Al and 1 Ni; N to 1 Al"}, "after": {"eV_against_the_top_on_the_structures_mesh": -1.15, "parting_C1–N4_Å": 3.44, "bonded": "C to 1 Al and 2 Ni; N to 1 Al and 1 Ni"}}, "at_the_top": {"bonds_to_the_slab_Å": {"C1–Ni(s)": [1.9], "C1–Al(s)": [2.17], "N4–Al(s)": [1.89]}, "own_bonds_Å": {"C1–H2": 1.11, "C1–H3": 1.1, "N4–H5": 1.02, "N4–H6": 1.03}, "bader_charge_e": -1.08, "bader_charges_e": {"C1": -0.58, "H2": 0.01, "H3": 0.07, "N4": -1.27, "H5": 0.35, "H6": 0.35}, "work_function_eV": {"clean": 4.89, "with_it": 4.25}, "d_band_centre_of_the_bonded_atoms_when_clean_eV": -1.53, "largest_move_of_a_slab_atom_Å": 0.2, "wavenumbers_cm-1": "372i 108 115 241 451 471 491 505 595 634 673 801 1374 1484 2819 3008 3340 3457", "structure_Å": "C1 0.00 0.00 1.48; H2 -0.98 0.30 1.92; H3 0.50 -0.54 2.30; N4 0.45 2.19 2.05; H5 1.39 1.97 2.39; H6 -0.06 2.70 2.78; Al(s) -1.49 0.17 -0.09; Ni(s) 1.03 0.04 -0.12; Al(s) 0.25 2.53 0.20"}}, "run_times": ["a search for a fragment's poses with the learned potential PET-MAD (70 atoms): 125 s on 16 vCPUs (AMD EPYC).", "a search for a step's saddles with the learned potential PET-MAD (70 atoms): 952 s on 16 vCPUs (AMD EPYC).", "rev-vdW-DF2 search for a saddle and its ends in our DFT code, with the learned potential PET-MAD choosing the steps, 2 runs (70 atoms): 388 to 553 s each on 16 vCPUs (AMD EPYC).", "rev-vdW-DF2 relaxation of a slab in our DFT code (64 atoms): 23 s on 16 vCPUs (AMD EPYC).", "rev-vdW-DF2 single point on a slab in our DFT code, with a search for lower electronic states, 3 runs (64 to 70 atoms): 11 to 220 s each on 16 vCPUs (AMD EPYC).", "r²SCAN+rVV10 single point on a slab in our DFT code, with a search for lower electronic states, 2 runs (64 to 70 atoms): 71 to 87 s each on 16 vCPUs (AMD EPYC).", "optB88-vdW single point on a slab in our DFT code, with a search for lower electronic states, 2 runs (64 to 70 atoms): 18 to 28 s each on 16 vCPUs (AMD EPYC).", "RPBE single point on a slab in our DFT code, with a search for lower electronic states, 2 runs (64 to 70 atoms): 17 to 30 s each on 16 vCPUs (AMD EPYC).", "searches for saddles and their ends with a learned potential, and not DFT (70 atoms): 22 s on one shared H100.", "rev-vdW-DF2 force constants of an adsorbate by finite differences in our DFT code (70 atoms): 307 s on 16 vCPUs (AMD EPYC)."]}